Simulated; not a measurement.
{"film": "amorphous Ta₃N₅", "guest": "Ca", "charge": "+2", "method": "Plane-wave PAW DFT in our DFT code, at Γ, in fixed periodic cells with one added atom of the guest. Many starts were proposed by a learned potential, and r²SCAN found every structure here, with a cutoff of 330 eV, coarse grids and a held total spin. Energies are single points at those structures, with a free spin and the program's search for lower electronic states, in r²SCAN, r²SCAN+rVV10 and PBEsol at 570 eV, and in HSE06 and DD-PBE0 at 510 eV. (The cutoffs are smooth, and the program's warnings quote their upper ends, 10% higher.) Another method may prefer another site, spin or path than r²SCAN's. DD-PBE0 is PBE0 with 1/ε∞ of exact exchange, here 0.11. A full shell with a wide gap was tested for a magnetic state only in r²SCAN. There is no spin–orbit coupling, and no thermal or zero-point term. A cell's highest filled and lowest empty Kohn–Sham levels are given where they lie at the guest, shifted for its images, which can put them outside the gap.", "cells": "The film is modelled by 5 periodic cells, with no surface, which were chosen from 8 for a low energy and a wide gap. They were quenched from the melt, with springs to keep hot anions from pairing: 3 by the learned potential NEP89, under 1 GPa, at a median of about 40 K/ps and 2 by the learned potential PET-MAD-S 1.6 at a median of about 300 K/ps. The learned potential PET-MAD-S 1.6 then annealed each briefly and kept whichever of 230 or more local disturbances lowered it, and r²SCAN+rVV10 relaxed it to zero stress. This record uses 2 of them.", "check_against_measurements": "This film and charge haven't been checked. In the method's main check, which it missed, singly charged ions' barriers in SiO₂ and As₂Se₃ were about a quarter too low. Six looser comparisons were from 56% too low to 31% too high, and four disputed or doubtful measurements were missed by factors of 2 to 9.", "known_errors": "Cells' barriers scatter by a median 21% of their mean. A missed chain leaves a barrier too high, and a missed site too low. Searched twice as hard from another seed, 11 barriers under 2.8 eV moved by a mean of 7% (37% at worst). Higher ones are usually too high: 11 moved by a mean of 12% (39% at worst), mostly downwards. The RPA, at r²SCAN's structures, differed from 113 full shells' barriers by a mean of 4%, and VASP's r²SCAN from 14 barriers by 1%. In cells four times as large, 9 barriers at charge +1 moved by a mean of 1.4%, and 3 other saddles weren't found again. Real films have rarer and deeper traps, and other defects, than a few small cells do.", "film_alone": {"atoms_in_a_cell": {"N": 70, "Ta": 42}, "density_g_per_cm3": 10.28, "r²SCAN_permittivity_at_Γ_as_a_median_of_three_cells": {"static": 42.15, "optical": 8.98}, "gap_at_Γ_eV": {"r²SCAN": 1.71, "r²SCAN+rVV10": 1.7, "PBEsol": 1.41, "HSE06": 2.33, "DD-PBE0": 2.14}}, "definitions": "A cell's barrier is the highest top on the lowest chain of hops found that takes the guest from its lowest site to a site at least 10 Å away, and counts from the lowest site. The search, in r²SCAN, pulled the guest from the low sites in many directions, ran elastic bands between some of them, converged the saddles that mattered, and relaxed to both sides of each. The other methods were run only at the first site and r²SCAN's one or two highest tops, so they can miss their own highest. It's that atom's own barrier, with no field and no other defect. The charge is the whole cell's, and the barrier has no correction for its images. The film's strain energy is that of its atoms as they stand, with the guest taken away, over the untouched film. Its lasting change compares the last site with the first, each emptied and relaxed. Two of the film's atoms count as bonded up to 0.33 Å over their covalent radii's sum, unless both are Si, Ge, B or P and they share two or more N, O or C neighbours. A bond is listed as broken or made only if their distance also changes by over 0.5 Å, and a metal's contacts with metals, Si or Ge aren't listed.", "this_charge's_mean_energy_over_the_stablest_at_mid-gap_eV": {"r²SCAN": 0.0, "HSE06": 0.0}, "mean_barrier_eV": {"r²SCAN": 5.11, "r²SCAN+rVV10": 5.15, "PBEsol": 4.48, "HSE06": 4.95, "DD-PBE0": 4.96}, "methods_spread_percent_of_r²SCAN's": 13, "methods_agree_on_the_cells'_order": true, "rates": {"about": "log₁₀ of the rate a second of such a move, from each method's mean barrier, with an assumed prefactor of 10¹³ a second, no field, and the film and the charge unchanged. An error of 0.2 eV is 1.5 powers of ten at 400 °C.", "100 °C": {"r²SCAN": -56.0, "r²SCAN+rVV10": -56.6, "PBEsol": -47.5, "HSE06": -53.9, "DD-PBE0": -54.0, "r²SCAN's_slowest_and_fastest_cells": [-60.6, -51.5]}, "400 °C": {"r²SCAN": -25.3, "r²SCAN+rVV10": -25.6, "PBEsol": -20.5, "HSE06": -24.1, "DD-PBE0": -24.1, "r²SCAN's_slowest_and_fastest_cells": [-27.8, -22.8]}}, "by_cell": {"cell 1": {"search": "8 paths that a learned potential proposed, 202 pulls and 13 bands met 54 sites and 23 converged saddles, in 9,700 force calls, of which the last 4,845 gained little or nothing.", "barrier_eV": {"r²SCAN": 4.78, "r²SCAN+rVV10": 4.82, "PBEsol": 4.07, "HSE06": 4.46, "DD-PBE0": 4.57}, "r²SCAN": {"lowest_site": {"film's_bonds_changed": "none", "neighbours_Å": "N 2.35, N 2.37, N 2.44, N 2.48, N 2.68, N 3.00", "guest's_Bader_charge_e": 1.56, "cell's_moment_μB": 0, "film's_strain_energy_eV": 0.81, "atoms_within_3.6_Å_of_the_guest_xyz": "N 1.85 0.02 -1.44; N -0.43 -1.89 1.36; N -1.70 1.14 -1.33; N 1.22 2.11 0.46; N -2.24 0.31 1.45; N -2.37 -1.52 -1.06; Ta -3.06 0.14 -0.33; N 2.24 0.06 2.45; Ta 2.53 1.98 -1.09; Ta -1.41 -1.11 2.90"}, "highest_top": {"distance_from_the_lowest_site_Å": 2.4, "film's_bonds_changed_since_then": {"broken": {"Ta–N": 8}, "made": {"Ta–N": 8}}, "neighbours_Å": "N 2.17, N 2.19, N 2.23, N 2.42", "guest's_Bader_charge_e": 1.49, "cell's_moment_μB": 0, "film's_strain_energy_eV": 3.91, "atoms_within_3.6_Å_of_the_guest_xyz": "N -1.47 1.52 0.49; N 0.10 -0.30 -2.17; N 0.08 -0.55 2.16; N 1.62 -1.79 -0.21; Ta 1.16 1.40 -2.37; Ta -1.07 1.44 2.44; Ta 1.03 -2.31 1.72; N 2.67 0.92 -1.27; Ta 0.77 -2.36 -1.96; N 0.84 2.30 2.42; Ta 3.50 -0.61 -0.30"}, "hops": [{"top_eV": 4.78, "neighbours_at_the_top_Å": "N 2.17, N 2.19, N 2.23, N 2.42", "next_site_eV": 2.34, "neighbours_there_Å": "N 2.27, N 2.38, N 2.44, N 2.46, N 2.49, N 2.50, N 2.89", "guest_moves_Å": 5.9, "film's_largest_move_Å": 1.2, "lesser_sites_passed": 2}, {"top_eV": 2.8, "neighbours_at_the_top_Å": "N 2.27, N 2.35, N 2.43, N 2.57, N 2.58, N 2.59, N 2.80", "next_site_eV": 2.07, "neighbours_there_Å": "N 2.25, N 2.31, N 2.40, N 2.58, N 2.60, N 2.67, N 2.91", "guest_moves_Å": 0.1, "film's_largest_move_Å": 1.0}, {"top_eV": 3.88, "neighbours_at_the_top_Å": "N 2.08, N 2.31, N 2.58, N 2.67, N 2.67, N 2.68, Ta 2.84, Ta 2.95", "next_site_eV": 2.57, "neighbours_there_Å": "N 2.38, N 2.39, N 2.42, N 2.51, N 2.51, N 2.51, N 2.67, Ta 2.78, N 2.89", "guest_moves_Å": 4.0, "film's_largest_move_Å": 0.8, "lesser_sites_passed": 1}, {"top_eV": 3.84, "neighbours_at_the_top_Å": "N 2.29, N 2.37, N 2.50, N 2.50, N 2.51, N 2.64, N 2.69, N 2.86, Ta 2.88", "next_site_eV": 2.72, "neighbours_there_Å": "N 2.26, N 2.32, N 2.39, N 2.54, N 2.60, N 2.72, Ta 2.92, N 2.93", "guest_moves_Å": 0.6, "film's_largest_move_Å": 1.6}, {"top_eV": 4.1, "neighbours_at_the_top_Å": "N 2.18, N 2.21, N 2.32, N 2.80, N 2.85, N 2.88", "next_site_eV": 1.56, "neighbours_there_Å": "N 2.35, N 2.38, N 2.40, N 2.52, N 2.62, N 3.05", "guest_moves_Å": 4.2, "film's_largest_move_Å": 0.7}], "film's_bonds_changed_at_the_end": {"broken": {"Ta–N": 2}, "made": {"Ta–N": 4}}, "lasting_change_in_the_film_eV": 1.29}}, "cell 2": {"search": "5 paths that a learned potential proposed, 135 pulls and 8 bands met 78 sites and 18 converged saddles, in 9,009 force calls, of which the last 5,052 gained little or nothing.", "barrier_eV": {"r²SCAN": 5.45, "r²SCAN+rVV10": 5.48, "PBEsol": 4.88, "HSE06": 5.45, "DD-PBE0": 5.36}, "r²SCAN": {"lowest_site": {"film's_bonds_changed": {"broken": {"Ta–N": 2}, "made": {"Ta–N": 4}}, "neighbours_Å": "N 2.32, N 2.46, N 2.51, N 2.61, N 2.67, N 2.88", "guest's_Bader_charge_e": 1.58, "cell's_moment_μB": 0, "film's_strain_energy_eV": 1.03, "atoms_within_3.6_Å_of_the_guest_xyz": "N 0.92 1.01 1.88; N -0.17 2.39 -0.57; N 2.00 -1.41 0.56; N -2.57 0.17 -0.41; N -1.07 -2.35 -0.67; N -1.82 -0.72 2.10; N 2.81 1.35 -0.20; Ta -2.60 -1.72 0.62; Ta 2.82 0.43 1.62; N 0.71 0.86 -3.11; N 0.65 -1.27 3.01; Ta 0.07 2.88 1.71; Ta -0.69 2.26 -2.38; N 1.20 -2.08 -2.38; Ta 0.81 -3.22 -0.82; N -1.88 2.05 2.11"}, "highest_top": {"distance_from_the_lowest_site_Å": 7.3, "film's_bonds_changed_since_then": {"broken": {"Ta–N": 7}, "made": {"Ta–N": 5}}, "neighbours_Å": "N 2.17, N 2.18, N 2.25, N 2.67, N 2.72, N 2.76", "guest's_Bader_charge_e": 1.43, "cell's_moment_μB": 0, "film's_strain_energy_eV": 4.38, "atoms_within_3.6_Å_of_the_guest_xyz": "N -1.58 -0.41 -1.43; N -1.22 -0.20 1.80; N 2.05 0.91 -0.10; N 0.51 0.44 -2.59; N 1.51 -1.78 -1.40; N 1.31 -1.70 1.74; Ta -0.05 -1.46 -2.51; N -0.85 -2.73 -1.10; Ta 2.83 -0.55 1.11; Ta 2.35 0.24 -2.03; Ta 0.31 -0.54 3.06; N 1.93 0.69 2.50; Ta -1.67 1.75 2.18; N -1.81 2.73 0.32; Ta -2.70 -1.82 -0.48; Ta 1.94 2.47 1.16; Ta -1.85 1.05 -2.71"}, "hops": [{"top_eV": 5.17, "neighbours_at_the_top_Å": "N 2.22, N 2.25, N 2.35, N 2.44, N 2.49, Ta 2.86, N 3.00, N 3.00, N 3.05", "next_site_eV": 2.92, "neighbours_there_Å": "N 2.14, N 2.28, N 2.33, N 2.36, N 2.58, N 2.70, N 2.79", "guest_moves_Å": 6.4, "film's_largest_move_Å": 0.4, "lesser_sites_passed": 1}, {"top_eV": 3.67, "neighbours_at_the_top_Å": "N 2.16, N 2.28, N 2.57, N 2.58, N 2.61, N 2.63, Ta 2.86, N 2.94", "next_site_eV": 0.86, "neighbours_there_Å": "N 2.27, N 2.29, N 2.35, N 2.46, N 2.47, N 2.59", "guest_moves_Å": 4.4, "film's_largest_move_Å": 0.9, "lesser_sites_passed": 5}, {"top_eV": 5.45, "neighbours_at_the_top_Å": "N 2.17, N 2.18, N 2.25, N 2.67, N 2.72, N 2.76", "next_site_eV": 3.77, "neighbours_there_Å": "N 2.28, N 2.29, N 2.29, N 2.36, N 2.37, N 2.78, N 2.92", "guest_moves_Å": 5.8, "film's_largest_move_Å": 1.7, "lesser_sites_passed": 2}, {"top_eV": 4.5, "neighbours_at_the_top_Å": "N 2.22, N 2.29, N 2.34, N 2.35, N 2.74, N 2.77, N 2.89", "next_site_eV": 1.23, "neighbours_there_Å": "N 2.21, N 2.33, N 2.36, N 2.43, N 2.57, N 2.65, N 2.92, N 2.93", "guest_moves_Å": 1.2, "film's_largest_move_Å": 1.8}, {"top_eV": 5.04, "neighbours_at_the_top_Å": "N 2.15, N 2.36, N 2.49, N 2.52, N 2.57, N 2.72, N 2.74, Ta 2.79", "next_site_eV": 3.02, "neighbours_there_Å": "N 2.12, N 2.23, N 2.31, N 2.43, N 2.44, N 2.74", "guest_moves_Å": 3.4, "film's_largest_move_Å": 1.3}, {"top_eV": 3.75, "neighbours_at_the_top_Å": "N 2.14, N 2.25, N 2.25, N 2.55, N 2.57, N 2.58", "next_site_eV": 2.77, "neighbours_there_Å": "N 2.24, N 2.25, N 2.48, N 2.52, N 2.58, N 2.66, N 3.04", "guest_moves_Å": 1.8, "film's_largest_move_Å": 1.5}], "film's_bonds_changed_at_the_end": {"broken": {"Ta–N": 7}, "made": {"Ta–N": 5}}, "lasting_change_in_the_film_eV": 1.75}}}, "doubts": ["Some of these results are doubtful; see the notes after them."], "notes_on_the_results": {"doubts": ["In cell 1 the guest leaves the film damaged, so a lower way probably exists, which may be a collective one.", "In cell 2 the guest leaves the film damaged, so a lower way probably exists, which may be a collective one."]}, "run_times": ["further relaxations at one charge, in r²SCAN at the searches' cutoff, in our DFT code, 2 runs (113 atoms): 2,008 to 5,314 s each on 8 vCPUs (Intel Xeon).", "a stretch of the search for hops, in r²SCAN at the searches' cutoff, in our DFT code, 7 runs (113 atoms): 1,098 to 7,835 s each on 16 vCPUs (AMD EPYC, AMD EPYC 9755, Intel Xeon).", "searches for saddles and their ends with a learned potential, and not DFT, 4 runs (113 atoms): 816 to 1,107 s each on one shared H100.", "saddles from proposed paths, in r²SCAN at the searches' cutoff, in our DFT code, 2 runs (113 atoms): 2,542 to 5,779 s each on 8 vCPUs (AMD EPYC, Intel Xeon).", "single points in r²SCAN, with the search for lower states, in our DFT code, 8 runs (112 to 113 atoms): 122 to 1,347 s each on 8 vCPUs (AMD EPYC 9755, Intel Xeon).", "single points in r²SCAN, then r²SCAN+rVV10, then PBEsol, with the search for lower states, in our DFT code, 4 runs (113 atoms): 196 to 389 s each on 8 vCPUs (AMD EPYC 9755, Intel Xeon).", "single points in HSE06, then DD-PBE0, with the search for lower states, in our DFT code, 4 runs (113 atoms): 18 to 44 s each on one H100.", "relaxations of the film with the guest taken out, in r²SCAN at the searches' cutoff, in our DFT code, 2 runs (112 atoms): 183 to 498 s each on 4 vCPUs (AMD EPYC 9755, Intel Xeon).", "bands that could complete a lower chain, in r²SCAN at the searches' cutoff, in our DFT code (113 atoms): 34 s on one H100."]}